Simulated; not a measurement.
{"formula": "Ca2Pd2Zn15", "space_group": "R-3m", "property": "plasma frequency and Fermi velocity", "method": {"name": "r²SCAN", "program": "The DFT code and BoltzTraP2 26.3.1", "known_error": "In our tests on 28 metals, its plasma frequencies missed the measured ones by 13% in the median and were mostly too high, most of all in the magnets Fe and FeSn, at 1.7 and 2.6 times the measured."}, "notes": ["BoltzTraP2 interpolated the bands from 12546 irreducible k-points. The sums over the Fermi surface are at 300 K, without spin–orbit coupling. The plasma frequency is Drude's, unscreened. All electrons are taken to have one mean free path λ, which isn't calculated. Correlations that make electrons heavier are left out."], "structure": {"cell": {"a": 8.967, "c": 12.917}, "sites": [["Ca", "6c", 0, 0, 0.3391], ["Pd", "6c", 0, 0, 0.1083], ["Zn", "9d", 0.5, 0, 0.5], ["Zn", "18f", 0.2877, 0, 0], ["Zn", "18h", 0.1657, 0.8343, 0.4865]], "relaxed_in": "r²SCAN", "starting_structure": "a calculated one from the Alexandria database"}, "values": {"plasma_frequency_eV": 4.36, "rms_fermi_velocity_1e5_m_per_s": 6.73, "resistivity_times_mean_free_path_1e-16_ohm_m2": 18.7, "lowest_plasma_frequency_eV": 3.93, "highest_plasma_frequency_eV": 5.1, "resistivity_times_mean_free_path_along_best_axis_1e-16_ohm_m2": 14.4, "resistivity_times_mean_free_path_along_worst_axis_1e-16_ohm_m2": 22.0}, "ground_state": {"method": "r²SCAN", "program": "dft", "energy_above_hull_meV_per_atom": 12, "magnetic_order": "none"}, "notes_on_the_results": {"notes": ["The plasma frequency is 3.93 eV in the ab plane and 5.10 along c, with a root mean square of 4.36. On their own k-mesh, these sums have 0.25 states per eV and atom at the Fermi level.", "The resistivity times λ is 22.0 × 10⁻¹⁶ Ω m² in the ab plane and 14.4 along c, with a harmonic mean of 18.7."]}, "run_times": {"this_property": ["r²SCAN single point with band energies, 24 runs (19 atoms, 175 k-points): from 13 s (bands at 44 k-points) to 3.4 min (bands at 1,328 k-points) on 16 vCPUs, summing to 37 min.", "BoltzTraP2, band interpolation and Boltzmann transport, 5 runs (19 atoms): from 4 s (7 bands, 44 irreducible k-points) to 21 s (9 bands, 1,572 irreducible k-points) on 4 vCPUs (AMD EPYC), summing to 44 s.", "BoltzTraP2, band interpolation and Boltzmann transport, 2 runs (19 atoms, 9 bands): 74 s (3,984 irreducible k-points) and 14 min (12,546 irreducible k-points) on 32 vCPUs.", "Together these used 18 vCPU-hours."]}}